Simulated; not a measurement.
{"formula": "BaPdGa", "space_group": "C2/m", "property": "optical response and colour of a metal", "method": {"name": "r²SCAN", "program": "dft", "known_error": "In our tests on 21 metals, its reflectance near 633 nm missed the measured one by 4 percentage points in the median, but by 19 to 28 in copper, TiN and AuAl₂, and in an earlier test by 38 in VN."}, "notes": ["The spectrum is that of independent particles, without local fields or spin–orbit coupling. The free electrons' damping isn't calculated, but taken as 0.1 eV. The transitions between bands are smeared by 0.1 eV, and their lifetimes, which would smooth peaks and dips, are left out.", "A reflectance is a flat surface's at normal incidence, and the colour is that of its mirror reflection in daylight. They and ε are means over polarisations. The film is free-standing and has that mean ε, and the sunlight is AM1.5G. The sphere is far smaller than the wavelength, and a value for a range is a mean over photon energy.", "The lowest plasmon is taken as the first energy at which ε₁ rises through zero with an ε₂ under 2, or under 5 if that zero is sharp. The strongest peak of energy loss can lie far higher. Over 8 eV ε₁ often grazes zero, so the plasmon can be many eV wide, and another zero could have counted. Its energy hasn't been tested against measurement."], "caution": "The crystal's structure or ground state is in some doubt; see the notes after the results.", "structure": {"cell": {"a": 12.681, "b": 4.446, "c": 6.014, "beta": 102.02}, "sites": [["Ba", "4i", 0.1076, 0, 0.3067], ["Pd", "4i", 0.2058, 0, 0.8668], ["Ga", "4i", 0.3833, 0, 0.176]], "relaxed_in": "r²SCAN", "starting_structure": "a calculated one from the Open Quantum Materials Database"}, "values": {"unscreened_plasma_energy_of_free_electrons_eV": 3.48, "least_unscreened_plasma_energy_over_polarisations_eV": 2.21, "polarisation_of_plasmon_and_onset": "in the direction in which the crystal conducts best", "lowest_plasmon_eV": 8.99, "interband_onset_eV": null, "reflectance_percent": {"450 nm": 43, "550 nm": 58, "633 nm": 65, "650 nm": 65}, "permittivity_at_633_nm": {"ε1": -9.2, "ε2": 12}, "interband_ε2": {"0.5 eV": 42, "0.75 eV": 33, "1 eV": 27, "1.25 eV": 29, "1.5 eV": 25, "2 eV": 11, "3 eV": 5.6, "5 eV": 4.4}, "plasmonic_quality_−ε1/ε2_at_633_nm": 0.79, "colour_CIELAB": {"L*": 81, "a*": 1, "b*": 15, "C*": 15}, "sunlight_absorbed_by_an_opaque_piece_percent": 41, "daylight_through_a_10_nm_film_percent": 44, "width_of_hyperbolic_range_eV": 0.0, "absorption_of_a_small_sphere_in_water_um2_per_um3": {"400 to 700 nm": 32, "700 to 1350 nm": 5.4}, "mean_interband_ε2_from_800_to_2500_nm": 30}, "ground_state": {"method": "r²SCAN", "program": "dft", "energy_above_hull_meV_per_atom": 28, "magnetic_order": "none"}, "notes_on_the_results": {"notes": ["The free electrons' plasma energy is 3.48 eV (4.8 along b, 3.0 at 5° from a and 2.2 nearly perpendicular to the ab plane). The plasmon is given for light polarised in the direction in which the crystal conducts best. That polarisation's ε₁ first rises through zero at 6.64 eV, but with an ε₂ of 2.4 that is too damped to count as a plasmon. With such a loss a zero counts only if its width is under a fifth of its energy, and this one's width is 6.19 eV. The lowest zero that is sharp, or has little loss, is the plasmon at 8.99 eV.", "Up to 8 eV, the mean ε₂ of the transitions between bands has a local peak of 6.9 at 4.4 eV. For light polarised in the direction in which the crystal conducts best, the ε₂ of the transitions between bands is already over 1 at 0.3 eV, the lowest energy that is looked at, so no onset is given. A clear window, in which it stays under 1 just above the plasmon, is looked for only where the plasmon lies under 5 eV.", "At 633 nm, by axis, ε is −13 + 8.3i along b, −11 + 16i at 44° from c and −3.0 + 11i at 31° from a. Depending on the polarisation, the reflectance runs from 50 to 77%, a contrast of 27 points.", "The absorption of a small sphere of it in water has no strong, clear peak between 0.5 and 5 eV, but rises to 98 μm² per μm³ by 5 eV. The sphere's plasmon needs ε₁ near −3.5 and a small ε₂.", "From 5.77 eV to 7.75 eV, ε₁ is negative for one polarisation and positive for another, and that is the widest of several such stretches. But to count as hyperbolic it has to be larger in size than ε₂ in both, and no such range is 0.05 eV wide. Within that stretch it comes nearest at 6.08 eV, where ε is −1.0 + 3.0i at 28° from a and 0.93 + 2.6i at 16° from c.", "The remaining notes are on the crystal's structure and ground state.", "The crystal lies 28 meV per atom above another structure of this formula, one from Alexandria in space group P2_13."]}, "run_times": {"this_property": ["r²SCAN single point with independent-particle optics (6 atoms, 360 k-points, 180-point k-mesh for the optics, 108 bands, k·p interpolation between the k-points): 3.2 min on 4 vCPUs (Intel Xeon)."]}}